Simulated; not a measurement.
{"formula": "InGa2As3", "space_group": "Cc", "property": "electronic permittivity and Born charges", "method": {"name": "HSE06 perturbation theory, with the ions held, on the structure from r²SCAN+rVV10", "program": "dft", "known_error": "In our tests of HSE06 on 19 crystals without moments, the electronic permittivity was typically 2% from the measured one, and at worst 35% too low."}, "notes": ["The structure's stability wasn't tested in HSE06."], "caution": "Some of these results are doubtful; see the notes after them.", "values": {"electronic_permittivity": null, "refractive_index": null, "principal_refractive_indices": null, "birefringence": null, "reflectance_below_the_gap": null, "electronic_polarisability_Å3_per_formula_unit": null, "electronic_permittivity_tensor": null, "born_charges_e": null}, "structure": {"cell": {"a": 7.085, "b": 12.295, "c": 7.073, "beta": 109.27}, "sites": [["In", "4a", 0, 0.086, 0], ["Ga", "4a", 0.0003, 0.417, -0.0001], ["Ga", "4a", 0.4992, 0.246, -0.0006], ["As", "4a", 0.364, 0.4071, 0.1102], ["As", "4a", 0.3675, 0.2399, 0.6302], ["As", "4a", 0.3918, 0.0817, 0.1321]], "relaxed_in": "r²SCAN+rVV10", "starting_structure": "a calculated one from the Alexandria database"}, "ground_state": {"method": "r²SCAN+rVV10", "program": "dft", "energy_above_hull_meV_per_atom": 11, "magnetic_order": "none"}, "notes_on_the_results": {"notes": ["The numbers that follow are only as calculated, and are too unsure to count as results. The response to a field didn't converge with the k-points of our usual mesh, and no finer one was run. The DFT code puts the error of ε∞ at 3.", "Electronic permittivity ε∞, with the ions held: 11.07 along b, and from 10.86 to 11.12 in the plane of a and c, with a mean of 11.02. Well below the gap and above the vibrations, the mean gives a refractive index of 3.319, and the birefringence is 0.039.", "Born charges in e, as means over directions: In +2.43, Ga1 +2.23, Ga2 +2.25, As1 −2.35, As2 −2.27, As3 −2.29.", "Where the gap without exact exchange is narrow or closed, as it is here, HSE06's electronic permittivity can be far off.", "The remaining notes are on the crystal's structure and ground state.", "At its size, the gap in r²SCAN+rVV10 is typically 20 to 40% too narrow, by our tests, and can be under half the real one."]}, "run_times": {"this_property": ["HSE06 single point (12 atoms, 3×3×3 k-mesh): 28 s on 16 vCPUs (AMD EPYC).", "HSE06 DFPT permittivity and Born charges with their ground state (12 atoms, 3×3×3 k-mesh, 6×6×6 k-mesh for the field's response in a reduced basis, 2×2×2 k-mesh for the exact exchange in that response): 37 min on 32 vCPUs (Intel Xeon).", "Together these used 20 vCPU-hours."]}}